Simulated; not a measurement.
{"formula": "CaY2H8", "space_group": "Immm", "property": "refractive index and optical absorption", "method": {"name": "r²SCAN by independent particles, moved to HSE06's gap, without excitons, local fields, phonons or spin–orbit coupling", "program": "dft", "known_error": "In our tests on 54 crystals with direct gaps over 1.2 eV, it missed the refractive index measured below the gap by 3% on average, while Abbe numbers were about a quarter too high, and absorption near the edge was often only half the measured."}, "notes": ["The onsets share the error of HSE06's gap. In our tests on 150 semiconductors to which it gave 1 to 4 eV, HSE06 missed the measured gap by 0.3 eV on average, and was up to about 1 eV too narrow in ionic ones.", "Coordinates of k are in the reciprocal axes of the conventional cell."], "structure": {"cell": {"a": 3.682, "b": 5.21, "c": 11.048}, "sites": [["Ca", "2a", 0, 0, 0], ["Y", "4i", 0, 0, 0.3229], ["H", "4h", 0, 0.2177, 0.5], ["H", "4j", 0.5, 0, 0.1774], ["H", "8l", 0, 0.2739, 0.1563]], "relaxed_in": "r²SCAN", "starting_structure": "a calculated one from the Alexandria database"}, "values": {"refractive_index_at_long_wavelengths": 2.62, "electronic_permittivity": 6.84, "refractive_index_at_589_nm": 3.01, "refractive_index_at_589_nm_by_polarisation": {"along a": 3.11, "along b": 3.17, "along c": 2.72}, "birefringence_at_long_wavelengths": 0.188, "birefringence_at_589_nm": 0.441, "abbe_number": null, "onset_of_direct_absorption_at_1_per_μm_eV": 2.36, "onset_above_band_gap_eV": 1.05, "onset_of_direct_absorption_at_10_per_μm_eV": 2.53, "direct_absorption_at_589_nm_per_μm": 0, "efficiency_of_an_ideal_solar_cell_0.5_μm_thick_by_direct_absorption_percent": 7.1}, "ground_state": {"method": "r²SCAN", "program": "dft", "energy_above_hull_meV_per_atom": 20, "magnetic_order": "none"}, "notes_on_the_results": {"notes": ["Every transition is moved up by 0.40 eV, which makes the least direct gap 2.36 eV, as in HSE06. The band gap in HSE06 is 1.31 eV, and without phonons nothing is absorbed between the two.", "The transition across r²SCAN's least direct gap, at a point near k = (0, 0.32, 1), is allowed: its Kane energy 2|p|²/m is 4.03 eV, as a mean over polarisations (0.00 along a, 12 along b and 0.00 along c). Another strong transition lies only 0.06 eV higher, and isn't counted.", "Some polarisation reaches 1 per μm at 2.36 eV, and at 2.59 eV all of them do, a spread of 0.24 eV. By axis, it is first reached at 2.39 eV along a, 2.36 eV along b and 2.59 eV along c.", "Up to 9 eV, the mean ε₂, smoothed by 0.1 eV, has peaks of 9.7 at 3.7 eV and 8.2 at 4.6 eV.", "The mean index rises by 0.5187 from 656 to 486 nm, for an Abbe number of 3.9, which doesn't count, since the crystal absorbs at or near those wavelengths.", "Sunlight (AM1.5G) offers 35.6 mA/cm² above the band gap of 1.31 eV, of which a film 500 nm thick on a mirror, with no reflection at its front, absorbs 8.0 by direct transitions. With only the radiative loss of a perfect absorber with that gap, a film's efficiency would be 7.1%. With so indirect a gap a real film also absorbs with a phonon's help, as silicon does, and could be far more efficient.", "The remaining notes are on the crystal's structure and ground state.", "At its size, the gap in r²SCAN is typically 20 to 40% too narrow, by our tests, and can be under half the real one."]}, "run_times": {"this_property": ["HSE06 single point with band energies (11 atoms, 135 k-points, bands at 6 k-points): 14 s on 16 vCPUs (Intel Xeon).", "r²SCAN single point with independent-particle optics (11 atoms, 144 k-points, 62 bands, k·p interpolation between the k-points): 24 s on 4 vCPUs (Intel Xeon).", "r²SCAN single point with independent-particle optics (11 atoms, 144 k-points, 1 k-point for the optics, 30 empty bands): 8 s on 4 vCPUs (Intel Xeon).", "Together these used 5.9 vCPU-minutes."]}}